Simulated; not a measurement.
{"formula": "Rb2ZnCoF6", "space_group": "Fm-3m", "property": "effective masses", "method": {"name": "r²SCAN+U without spin–orbit coupling or phonons, as the bare bands' conductivity masses, averaged over each edge's carriers at 300 K", "program": "The DFT code and BoltzTraP2 26.3.1"}, "notes": ["The distance to the next band is the least at one k-point, among the states within 0.1 eV of the edge.", "The masses are averaged over magnetic domains.", "The moments are held in their order, which a real crystal may have lost at 300 K. Another order, even of nearly the same energy, can halve or double a heavy mass.", "Values are capped at 50 mₑ. A heavier mass is only rough, and the interpolation's noise can make it far too light.", "These masses can depend strongly on the U, and with the same U two codes differed by a quarter in one of our tests. Real carriers in such a crystal may hop as small polarons, which are left out.", "The remaining notes are on the crystal's structure and ground state.", "In our tests on five chlorides and bromides, the gap in r²SCAN with a U was up to 1.5 eV too narrow. We have tested no fluoride, whose gap may be several eV too narrow.", "r²SCAN+U can choose the wrong magnetic order, or give one to a crystal that really has none.", "With a U, an order of the d orbitals can distort a crystal far more than it really does."], "caution": "Some of these results are doubtful; see the notes after them.", "values": {"electron_mass_mₑ": "over 50", "electron_density_of_states_mass_mₑ": 34, "effective_density_of_conduction_states_at_300_K_per_cm3": 4.9e+21, "distance_to_the_next_conduction_band_of_its_spin_eV": 0.49, "hole_mass_mₑ": 31, "hole_density_of_states_mass_mₑ": 17, "effective_density_of_valence_states_at_300_K_per_cm3": 1.7e+21, "distance_to_the_next_valence_band_of_its_spin_eV": 0.0}, "structure": {"cell": {"a": 8.232}, "sites": [["Rb", "8c", 0.25, 0.25, 0.25], ["Zn", "4a", 0, 0, 0], ["Co", "4b", 0.5, 0.5, 0.5], ["F", "24e", 0.2491, 0, 0]], "relaxed_in": "r²SCAN+U (U = 2.3 eV on Co)", "starting_structure": "a calculated one from the Alexandria database"}, "ground_state": {"method": "r²SCAN+U", "program": "dft", "energy_above_hull_meV_per_atom": 2, "magnetic_order": "antiferromagnetic"}, "notes_on_the_results": {"notes": ["Electrons: 360 mₑ in all directions. Their density-of-states mass, with all bands and valleys, is 33.7 mₑ. At the edge's own wavevector, the next band of its spin lies 0.86 eV higher. Among the states within 0.1 eV of the edge, that vertical distance falls to about 0.49 eV.", "The magnetic cell is twice as large as the crystal's primitive cell. That folds the bands, so the next band can be the same one, brought from another wavevector.", "The remaining notes are on the crystal's structure and ground state.", "The crystal's relaxation began in space group I4/mmm with 10 atoms in the primitive cell, and ended within 0.03 Å of the higher symmetry of space group Fm-3m."], "on_the_method": {"known_error": "We have no test on magnets or on bands as narrow as its electrons' and holes', whose masses depend strongly on the functional and the U, and whose real carriers often hop as small polarons."}}, "run_times": {"this_property": ["r²SCAN+U single point with band energies, 4 runs (20 atoms, 150 k-points, spin-polarised): from 32 s (bands at 63 k-points) to 65 s (bands at 320 k-points) on 16 vCPUs (Intel Xeon), summing to 3.3 min.", "BoltzTraP2, band interpolation and Boltzmann transport (20 atoms, 10 bands, 133 irreducible k-points): 4 s on 4 vCPUs (AMD EPYC).", "Together these used 53 vCPU-minutes."]}}